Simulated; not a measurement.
{"series": "GaN with n Ca on cation sites and n Zr on cation sites, in a cell of 48 formula units, as a film at +2% strain", "what_changes": "the number n", "about": "These values are gathered from the members' own records, and the series may have further members that aren't given here. A pair of members is compared in the methods that have both. The methods disagree on it if two put it in opposite orders, each by more than any stated margin, and it's otherwise too close to tell if one is within that margin. Signs are counted likewise. A percentage is null where the mean size is within the margin. Agreement between methods doesn't show that they're right.", "quantities": [{"quantity": "the wurtzite phase's gap, in eV", "methods_and_checks": ["DFT, from structures that the learned potential PET-MAD proposed. Each semilocal functional has its own relaxations, and any other method is a single point on those of r²SCAN+rVV10. A film is a bulk cell, strained from its own composition's stress-free wurtzite phase. The gap counts a defect's level. The nearest checks against measurements follow. The HSE06 gap, against AlScN, AlBN, AlYN and ZnMgO films: 12% off on 13 values (mark 10%); the changes are 39% off; 7 of 8 go the right way. This missed our marks."], "agreement": {"margin": 0.03, "all methods": {"on_each_pair's_order": {"agree": 3, "disagree": 0}}, "r²SCAN against r²SCAN+rVV10": {"on_each_pair's_order": {"agree": 3, "disagree": 0}, "mean_difference": -0.00333, "mean_absolute_difference_as_percent_of_the_mean_size": 0.2}, "PBEsol against r²SCAN+rVV10": {"on_each_pair's_order": {"agree": 3, "disagree": 0}, "mean_difference": -0.417, "mean_absolute_difference_as_percent_of_the_mean_size": 22.2}, "LDA against r²SCAN+rVV10": {"on_each_pair's_order": {"agree": 3, "disagree": 0}, "mean_difference": -0.23, "mean_absolute_difference_as_percent_of_the_mean_size": 12.3}, "HSE06 against r²SCAN+rVV10": {"on_each_pair's_order": {"agree": 3, "disagree": 0}, "mean_difference": 0.843, "mean_absolute_difference_as_percent_of_the_mean_size": 44.9}}}, {"quantity": "the barrier to uniform reversal by the layered hexagonal structure, in meV per formula unit"}, {"quantity": "the barrier on the lowest free path found, in meV per formula unit"}, {"quantity": "the polarisation that reverses by the layered hexagonal structure, in μC/cm²", "methods_and_checks": ["DFT, from structures that the learned potential PET-MAD proposed. Each semilocal functional has its own relaxations, and any other method is a single point on those of r²SCAN+rVV10. A film is a bulk cell, strained from its own composition's stress-free wurtzite phase. The nearest checks against measurements follow, for r²SCAN+rVV10. The polarisation, against the remanent one of AlScN, AlBN, AlYN, AlGdN, GaScN and ZnMgO films: 7% off on 15 values (mark 10%); the changes are 37% off; 6 of 6 go the right way. This met our marks."], "agreement": {"margin": 0.3, "all methods": {"on_each_pair's_order": {"agree": 3, "disagree": 0}}, "r²SCAN against r²SCAN+rVV10": {"on_each_pair's_order": {"agree": 3, "disagree": 0}, "mean_difference": -0.1, "mean_absolute_difference_as_percent_of_the_mean_size": 0.3}, "PBEsol against r²SCAN+rVV10": {"on_each_pair's_order": {"agree": 3, "disagree": 0}, "mean_difference": -0.167, "mean_absolute_difference_as_percent_of_the_mean_size": 0.2}, "LDA against r²SCAN+rVV10": {"on_each_pair's_order": {"agree": 3, "disagree": 0}, "mean_difference": 1.57, "mean_absolute_difference_as_percent_of_the_mean_size": 1.4}}}]}